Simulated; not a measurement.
{"material": "amorphous Hf₀.₉P₀.₁O₂.₀₅ on 4H-SiC", "family": "amorphous insulators on GaN and silicon carbide", "design": {"channel": "4H-SiC", "host": "Hf", "guest": "P", "share": 0.1, "nitrogen": 0}, "what": "one periodic stack of amorphous Hf₀.₉P₀.₁O₂.₀₅ and 4H-SiC(0001), with two interfaces", "formula": "Hf32C120H24O86P4Si120", "method": "Quenched from the melt with the learned potential PET-MAD, and partly relaxed in r²SCAN with the channel's inner planes held. The barriers use this stack's line-up, HSE06 edges for the channel, and dielectric-dependent PBE0 edges for the vibrating glass. The channel is two mirrored halves, whose backs are capped with hydrogen and face each other across a gap.", "check_against_measurements": {"summary": "Barriers for holes were compared with 18 photoemission values from three groups, mostly of simple oxides on GaN. A change of insulator within one group's values was 0.63 eV off, against 1.03 eV for predicting no change, but among the metal oxides alone it was hardly better than predicting no change. Barriers for electrons failed the same check (1.6 eV off, no better than no change), and oxynitrides, the interface's own dipole and the other properties are unchecked.", "properties": {"barrier for holes": {"bar": "missed, with an error in a change of 0.63 eV, where 0.5 was allowed and predicting no change gives 1.03", "least_change_taken_as_resolved": "0.65 eV"}}, "failed": {"barrier for electrons": "an error in a change of 1.63 eV, against a bar of 0.50 and 1.60 for predicting no change"}}, "known_limit": "Against 12 measured cases on GaN and SiC, ten of this method's conduction edges were within about 0.8 eV, as often high as low. MgO's was about 3 eV too low, and that of an oxide of Al and Ti 1.5 eV too high. So a change in the barrier for electrons between insulators was no better than predicting none.", "caveats": ["By our own rule, a cell is partly crystallised if its cations' strongest Bragg peak is over half a perfect crystal's. Glassy ones have 0.15 to 0.4 of it, and some lie between.", "The hybrid's gaps of these glasses can miss those of real films by about 2 eV either way. Silica's is 9.9 eV against a measured 8.9 (Afanas'ev and Stesmans, 2000), and MgO's barriers on GaN are 2.3 eV for holes and 0.1 for electrons, against a measured 1.2 and 2.8 (Supardan and colleagues, 2019)."], "against_photoemission": "This very pair wasn't compared. In the check's HfO₂ on 4H-SiC, the insulator's conduction edge over the channel's valence edge is 0.23 eV above one group's measured value, and the barrier for holes is 0.57 eV above one group's measured value. This design may miss by another amount.", "quench_ps": 13.8, "partly_crystallised": false, "strongest_bragg_peak_of_the_cations": 0.225, "barriers_ev": {"electrons": 0.896, "holes": 2.363}, "r2scan_gap_at_one_k_point_ev": 2.624, "largest_force_left_ev_angstrom": 0.228, "structure_from_learned_potential": {"lattice_angstrom": [[9.228, 5.328, 0.0], [-9.228, 5.328, 0.0], [0.0, 0.0, 46.934]], "sites_fractional": [["Si", 0.0017, 0.4983, 0.5832], ["Si", 0.1651, 0.8307, 0.5825], ["Si", 0.9973, 0.9957, 0.5842], ["Si", 0.165, 0.3339, 0.5848], ["Si", 0.3293, 0.6637, 0.5835], ["Si", 0.3276, 0.1603, 0.5859], ["Si", 0.4969, 0.5007, 0.5854], ["Si", 0.6662, 0.8372, 0.5831], ["Si", 0.5007, 0.0009, 0.5836], ["Si", 0.6672, 0.3372, 0.5863], ["Si", 0.8344, 0.6648, 0.5842], ["Si", 0.833, 0.17, 0.5821], ["C", 0.1657, 0.6652, 0.5696], ["C", 0.3328, 0.9987, 0.5705], ["C", 0.1637, 0.1656, 0.5717], ["C", 0.3314, 0.4984, 0.5706], ["C", 0.4975, 0.8315, 0.5706], ["C", 0.4973, 0.3322, 0.5728], ["C", 0.6663, 0.6671, 0.5716], ["C", 0.8337, 0.0016, 0.5702], ["C", 0.6657, 0.1702, 0.5705], ["C", 0.8338, 0.4993, 0.571], ["C", 0.9985, 0.8316, 0.5699], ["C", 0.001, 0.3331, 0.5698], ["Si", 0.1665, 0.6663, 0.5299], ["Si", 0.3334, 0.0002, 0.5304], ["Si", 0.1662, 0.1666, 0.5309], ["Si", 0.333, 0.4994, 0.5304], ["Si", 0.4993, 0.8328, 0.5303], ["Si", 0.4994, 0.3329, 0.5314], ["Si", 0.6664, 0.6665, 0.5307], ["Si", 0.8337, 0.0003, 0.5301], ["Si", 0.6663, 0.1679, 0.5304], ["Si", 0.8331, 0.4996, 0.5306], ["Si", 0.9995, 0.833, 0.5301], ["Si", 0.0005, 0.3334, 0.5299], ["C", 0.1667, 0.5, 0.5169], ["C", 0.3333, 0.8333, 0.5169], ["C", 0.1667, 1.0, 0.5169], ["C", 0.3333, 0.3333, 0.5169], ["C", 0.5, 0.6667, 0.5169], ["C", 0.5, 0.1667, 0.5169], ["C", 0.6667, 0.5, 0.5169], ["C", 0.8333, 0.8333, 0.5169], ["C", 0.6667, 1.0, 0.5169], ["C", 0.8333, 0.3333, 0.5169], ["C", 0.0, 0.6667, 0.5169], ["C", 0.0, 0.1667, 0.5169], ["Si", 0.1667, 0.5, 0.4766], ["Si", 0.3333, 0.8333, 0.4766], ["Si", 0.1667, 1.0, 0.4766], ["Si", 0.3333, 0.3333, 0.4766], ["Si", 0.5, 0.6667, 0.4766], ["Si", 0.5, 0.1667, 0.4766], ["Si", 0.6667, 0.5, 0.4766], ["Si", 0.8333, 0.8333, 0.4766], ["Si", 0.6667, 1.0, 0.4766], ["Si", 0.8333, 0.3333, 0.4766], ["Si", 0.0, 0.6667, 0.4766], ["Si", 0.0, 0.1667, 0.4766], ["C", 0.1667, 0.6667, 0.4632], ["C", 0.3333, 0.0, 0.4632], ["C", 0.1667, 0.1667, 0.4632], ["C", 0.3333, 0.5, 0.4632], ["C", 0.5, 0.8333, 0.4632], ["C", 0.5, 0.3333, 0.4632], ["C", 0.6667, 0.6667, 0.4632], ["C", 0.8333, 0.0, 0.4632], ["C", 0.6667, 0.1667, 0.4632], ["C", 0.8333, 0.5, 0.4632], ["C", 0.0, 0.8333, 0.4632], ["C", 0.0, 0.3333, 0.4632], ["Si", 0.1667, 0.6667, 0.4229], ["Si", 0.3333, 0.0, 0.4229], ["Si", 0.1667, 0.1667, 0.4229], ["Si", 0.3333, 0.5, 0.4229], ["Si", 0.5, 0.8333, 0.4229], ["Si", 0.5, 0.3333, 0.4229], ["Si", 0.6667, 0.6667, 0.4229], ["Si", 0.8333, 0.0, 0.4229], ["Si", 0.6667, 0.1667, 0.4229], ["Si", 0.8333, 0.5, 0.4229], ["Si", 0.0, 0.8333, 0.4229], ["Si", 0.0, 0.3333, 0.4229], ["C", 1.0, 0.5, 0.4097], ["C", 0.1667, 0.8333, 0.4097], ["C", 0.0, 0.0, 0.4097], ["C", 0.1667, 0.3333, 0.4097], ["C", 0.3333, 0.6667, 0.4097], ["C", 0.3333, 0.1667, 0.4097], ["C", 0.5, 0.5, 0.4097], ["C", 0.6667, 0.8333, 0.4097], ["C", 0.5, 1.0, 0.4097], ["C", 0.6667, 0.3333, 0.4097], ["C", 0.8333, 0.6667, 0.4097], ["C", 0.8333, 0.1667, 0.4097], ["Si", 1.0, 0.5, 0.3693], ["Si", 0.1667, 0.8333, 0.3693], ["Si", 0.0, 0.0, 0.3693], ["Si", 0.1667, 0.3333, 0.3693], ["Si", 0.3333, 0.6667, 0.3693], ["Si", 0.3333, 0.1667, 0.3693], ["Si", 0.5, 0.5, 0.3693], ["Si", 0.6667, 0.8333, 0.3693], ["Si", 0.5, 1.0, 0.3693], ["Si", 0.6667, 0.3333, 0.3693], ["Si", 0.8333, 0.6667, 0.3693], ["Si", 0.8333, 0.1667, 0.3693], ["C", 0.1667, 0.6667, 0.3559], ["C", 0.3333, 0.0, 0.3559], ["C", 0.1667, 0.1667, 0.3559], ["C", 0.3333, 0.5, 0.3559], ["C", 0.5, 0.8333, 0.3559], ["C", 0.5, 0.3333, 0.3559], ["C", 0.6667, 0.6667, 0.3559], ["C", 0.8333, 0.0, 0.3559], ["C", 0.6667, 0.1667, 0.3559], ["C", 0.8333, 0.5, 0.3559], ["C", 0.0, 0.8333, 0.3559], ["C", 0.0, 0.3333, 0.3559], ["H", 0.1667, 0.6667, 0.3331], ["H", 0.3333, 0.0, 0.3331], ["H", 0.1667, 0.1667, 0.3331], ["H", 0.3333, 0.5, 0.3331], ["H", 0.5, 0.8333, 0.3331], ["H", 0.5, 0.3333, 0.3331], ["H", 0.6667, 0.6667, 0.3331], ["H", 0.8333, 0.0, 0.3331], ["H", 0.6667, 0.1667, 0.3331], ["H", 0.8333, 0.5, 0.3331], ["H", 0.0, 0.8333, 0.3331], ["H", 0.0, 0.3333, 0.3331], ["Si", 0.9991, 0.5007, 0.0018], ["Si", 0.1662, 0.8332, 0.9999], ["Si", 0.9986, 0.0025, 0.9989], ["Si", 0.1687, 0.3394, 0.9997], ["Si", 0.3329, 0.669, 1.0], ["Si", 0.3333, 0.1659, 0.9999], ["Si", 0.5051, 0.5056, 0.9982], ["Si", 0.6661, 0.8341, 0.9999], ["Si", 0.4978, 0.9999, 0.9999], ["Si", 0.6636, 0.3334, 0.9978], ["Si", 0.8336, 0.6697, 0.0004], ["Si", 0.8332, 0.1711, 0.9995], ["C", 0.1658, 0.6673, 0.0139], ["C", 0.3319, 0.9989, 0.0136], ["C", 0.166, 0.1688, 0.012], ["C", 0.3367, 0.5032, 0.0125], ["C", 0.5001, 0.8352, 0.0133], ["C", 0.4997, 0.3358, 0.0124], ["C", 0.6682, 0.6692, 0.0138], ["C", 0.8334, 0.0033, 0.0124], ["C", 0.6651, 0.168, 0.0125], ["C", 0.8307, 0.5, 0.0128], ["C", 0.0009, 0.837, 0.0129], ["C", 0.0002, 0.3348, 0.014], ["Si", 0.1667, 0.6669, 0.0539], ["Si", 0.3331, 0.9996, 0.0536], ["Si", 0.1663, 0.1669, 0.0531], ["Si", 0.3344, 0.5006, 0.0531], ["Si", 0.5001, 0.8337, 0.0535], ["Si", 0.5003, 0.3341, 0.053], ["Si", 0.6666, 0.6668, 0.0536], ["Si", 0.8335, 0.0006, 0.0532], ["Si", 0.6662, 0.167, 0.0531], ["Si", 0.8321, 0.4995, 0.0534], ["Si", 0.0002, 0.8344, 0.0534], ["Si", 0.0001, 0.3334, 0.0538], ["C", 0.1667, 0.5, 0.0669], ["C", 0.3333, 0.8333, 0.0669], ["C", 0.1667, 1.0, 0.0669], ["C", 0.3333, 0.3333, 0.0669], ["C", 0.5, 0.6667, 0.0669], ["C", 0.5, 0.1667, 0.0669], ["C", 0.6667, 0.5, 0.0669], ["C", 0.8333, 0.8333, 0.0669], ["C", 0.6667, 1.0, 0.0669], ["C", 0.8333, 0.3333, 0.0669], ["C", 0.0, 0.6667, 0.0669], ["C", 0.0, 0.1667, 0.0669], ["Si", 0.1667, 0.5, 0.1073], ["Si", 0.3333, 0.8333, 0.1073], ["Si", 0.1667, 1.0, 0.1073], ["Si", 0.3333, 0.3333, 0.1073], ["Si", 0.5, 0.6667, 0.1073], ["Si", 0.5, 0.1667, 0.1073], ["Si", 0.6667, 0.5, 0.1073], ["Si", 0.8333, 0.8333, 0.1073], ["Si", 0.6667, 1.0, 0.1073], ["Si", 0.8333, 0.3333, 0.1073], ["Si", 0.0, 0.6667, 0.1073], ["Si", 0.0, 0.1667, 0.1073], ["C", 0.1667, 0.6667, 0.1207], ["C", 0.3333, 0.0, 0.1207], ["C", 0.1667, 0.1667, 0.1207], ["C", 0.3333, 0.5, 0.1207], ["C", 0.5, 0.8333, 0.1207], ["C", 0.5, 0.3333, 0.1207], ["C", 0.6667, 0.6667, 0.1207], ["C", 0.8333, 0.0, 0.1207], ["C", 0.6667, 0.1667, 0.1207], ["C", 0.8333, 0.5, 0.1207], ["C", 0.0, 0.8333, 0.1207], ["C", 0.0, 0.3333, 0.1207], ["Si", 0.1667, 0.6667, 0.161], ["Si", 0.3333, 0.0, 0.161], ["Si", 0.1667, 0.1667, 0.161], ["Si", 0.3333, 0.5, 0.161], ["Si", 0.5, 0.8333, 0.161], ["Si", 0.5, 0.3333, 0.161], ["Si", 0.6667, 0.6667, 0.161], ["Si", 0.8333, 0.0, 0.161], ["Si", 0.6667, 0.1667, 0.161], ["Si", 0.8333, 0.5, 0.161], ["Si", 0.0, 0.8333, 0.161], ["Si", 0.0, 0.3333, 0.161], ["C", 1.0, 0.5, 0.1742], ["C", 0.1667, 0.8333, 0.1742], ["C", 0.0, 0.0, 0.1742], ["C", 0.1667, 0.3333, 0.1742], ["C", 0.3333, 0.6667, 0.1742], ["C", 0.3333, 0.1667, 0.1742], ["C", 0.5, 0.5, 0.1742], ["C", 0.6667, 0.8333, 0.1742], ["C", 0.5, 1.0, 0.1742], ["C", 0.6667, 0.3333, 0.1742], ["C", 0.8333, 0.6667, 0.1742], ["C", 0.8333, 0.1667, 0.1742], ["Si", 1.0, 0.5, 0.2146], ["Si", 0.1667, 0.8333, 0.2146], ["Si", 0.0, 0.0, 0.2146], ["Si", 0.1667, 0.3333, 0.2146], ["Si", 0.3333, 0.6667, 0.2146], ["Si", 0.3333, 0.1667, 0.2146], ["Si", 0.5, 0.5, 0.2146], ["Si", 0.6667, 0.8333, 0.2146], ["Si", 0.5, 1.0, 0.2146], ["Si", 0.6667, 0.3333, 0.2146], ["Si", 0.8333, 0.6667, 0.2146], ["Si", 0.8333, 0.1667, 0.2146], ["C", 0.1667, 0.6667, 0.228], ["C", 0.3333, 0.0, 0.228], ["C", 0.1667, 0.1667, 0.228], ["C", 0.3333, 0.5, 0.228], ["C", 0.5, 0.8333, 0.228], ["C", 0.5, 0.3333, 0.228], ["C", 0.6667, 0.6667, 0.228], ["C", 0.8333, 0.0, 0.228], ["C", 0.6667, 0.1667, 0.228], ["C", 0.8333, 0.5, 0.228], ["C", 0.0, 0.8333, 0.228], ["C", 0.0, 0.3333, 0.228], ["H", 0.1667, 0.6667, 0.2508], ["H", 0.3333, 0.0, 0.2508], ["H", 0.1667, 0.1667, 0.2508], ["H", 0.3333, 0.5, 0.2508], ["H", 0.5, 0.8333, 0.2508], ["H", 0.5, 0.3333, 0.2508], ["H", 0.6667, 0.6667, 0.2508], ["H", 0.8333, 0.0, 0.2508], ["H", 0.6667, 0.1667, 0.2508], ["H", 0.8333, 0.5, 0.2508], ["H", 0.0, 0.8333, 0.2508], ["H", 0.0, 0.3333, 0.2508], ["Hf", 0.7706, 0.5912, 0.8777], ["O", 0.7225, 0.6187, 0.6696], ["O", 0.4209, 0.0692, 0.7174], ["Hf", 0.2366, 0.2851, 0.7024], ["Hf", 0.2355, 0.1109, 0.8825], ["Hf", 0.338, 0.6126, 0.7508], ["O", 0.3013, 0.1306, 0.6196], ["O", 0.0133, 0.4936, 0.6179], ["O", 0.7721, 0.663, 0.7992], ["O", 0.1609, 0.9294, 0.7344], ["O", 0.995, 0.4984, 0.9661], ["O", 0.0567, 0.0976, 0.8661], ["O", 0.1567, 0.6107, 0.8298], ["O", 0.3833, 0.2307, 0.911], ["O", 0.048, 0.7782, 0.7884], ["O", 0.8357, 0.8976, 0.9179], ["O", 0.2376, 0.4894, 0.8843], ["O", 0.9864, 0.9689, 0.6191], ["O", 0.8348, 0.1809, 0.6171], ["O", 0.0079, 0.1607, 0.9212], ["Hf", 0.6418, 0.1793, 0.7086], ["Hf", 0.8498, 0.9852, 0.7011], ["O", 0.9744, 0.5221, 0.6665], ["Hf", 0.4847, 0.9846, 0.8654], ["O", 0.4795, 0.0192, 0.91], ["O", 0.9512, 0.5971, 0.8594], ["Hf", 0.7528, 0.4239, 0.7567], ["Hf", 0.0134, 0.3226, 0.7448], ["O", 0.2355, 0.1476, 0.6761], ["O", 0.6664, 0.8275, 0.9654], ["Hf", 0.1569, 0.9907, 0.6489], ["O", 0.4242, 0.4606, 0.6841], ["O", 0.865, 0.4462, 0.7921], ["Hf", 0.1651, 0.6844, 0.6478], ["O", 0.6798, 0.8606, 0.6183], ["Hf", 0.9769, 0.6145, 0.8161], ["O", 0.4412, 0.6019, 0.7859], ["O", 0.5317, 0.5279, 0.9636], ["O", 0.6562, 0.5537, 0.751], ["O", 0.1502, 0.3785, 0.6731], ["O", 0.5022, 0.6765, 0.7217], ["P", 0.5578, 0.3155, 0.8553], ["Hf", 0.0046, 0.3292, 0.9405], ["O", 0.9274, 0.6352, 0.7428], ["O", 0.6224, 0.2085, 0.7532], ["O", 0.662, 0.8495, 0.6718], ["O", 0.6772, 0.9933, 0.8687], ["Hf", 0.1393, 0.6038, 0.8786], ["O", 0.9574, 0.2056, 0.7804], ["O", 0.2914, 0.9818, 0.8655], ["O", 0.4597, 0.9338, 0.8207], ["O", 0.3362, 0.1522, 0.9657], ["O", 0.3355, 0.6757, 0.6695], ["Hf", 0.0148, 0.6578, 0.9394], ["Hf", 0.5392, 0.1287, 0.7929], ["O", 0.8024, 0.7696, 0.8595], ["Hf", 0.7999, 0.801, 0.6443], ["O", 0.0022, 0.4779, 0.9118], ["O", 0.1629, 0.3469, 0.6205], ["O", 0.4012, 0.2818, 0.8551], ["Hf", 0.8516, 0.7588, 0.7609], ["Hf", 0.4753, 0.8275, 0.6979], ["O", 0.3525, 0.0403, 0.77], ["O", 0.6794, 0.3594, 0.621], ["O", 0.4853, 0.6166, 0.8377], ["Hf", 0.6195, 0.5788, 0.7077], ["O", 0.1895, 0.8466, 0.6698], ["Hf", 0.8485, 0.9712, 0.8617], ["O", 0.5631, 0.3411, 0.7903], ["Hf", 0.4469, 0.6159, 0.8806], ["Hf", 0.485, 0.1785, 0.9381], ["O", 0.7548, 0.2571, 0.6671], ["Hf", 0.3726, 0.718, 0.8184], ["P", 0.3121, 0.0654, 0.7391], ["O", 0.8338, 0.664, 0.6194], ["O", 0.0169, 0.1691, 0.7178], ["O", 0.1624, 0.3546, 0.9651], ["O", 0.5291, 0.0108, 0.676], ["O", 0.8406, 0.6754, 0.9652], ["O", 0.8442, 0.1925, 0.9647], ["O", 0.1573, 0.8201, 0.6173], ["O", 0.485, 0.5116, 0.6202], ["O", 0.9541, 0.9101, 0.672], ["O", 0.3012, 0.7413, 0.7804], ["Hf", 0.9711, 0.3208, 0.6497], ["O", 0.8601, 0.654, 0.915], ["O", 0.1088, 0.5352, 0.7535], ["P", 0.9845, 0.0104, 0.9299], ["O", 0.6566, 0.3951, 0.701], ["O", 0.6848, 0.0126, 0.7171], ["O", 0.6449, 0.3491, 0.8828], ["O", 0.4872, 0.9978, 0.9644], ["O", 0.3694, 0.7573, 0.8654], ["O", 0.2017, 0.7422, 0.9127], ["P", 0.8319, 0.0555, 0.79], ["Hf", 0.1462, 0.745, 0.7533], ["O", 0.3126, 0.6511, 0.6186], ["O", 0.8589, 0.0223, 0.8201], ["O", 0.6507, 0.3222, 0.9629], ["O", 0.6918, 0.0615, 0.7884], ["O", 0.5688, 0.1929, 0.839], ["O", 0.3162, 0.7683, 0.7264], ["O", 0.6454, 0.4673, 0.84], ["O", 0.3048, 0.2037, 0.7363], ["O", 0.2354, 0.4093, 0.7366], ["O", 0.7924, 0.7886, 0.7207], ["Hf", 0.3984, 0.8287, 0.9348], ["O", 0.5065, 0.7466, 0.9156], ["Hf", 0.3369, 0.5034, 0.6476], ["Hf", 0.6702, 0.0287, 0.6459], ["Hf", 0.567, 0.5248, 0.8037], ["O", 0.8796, 0.1124, 0.6652], ["O", 0.8502, 0.3342, 0.7275], ["O", 0.5195, 0.0037, 0.6178], ["O", 0.1566, 0.8174, 0.965], ["Hf", 0.7616, 0.4529, 0.6589], ["O", 0.9915, 0.0013, 0.9631], ["Hf", 0.678, 0.6871, 0.9385], ["O", 0.1016, 0.9858, 0.9169], ["O", 0.5931, 0.5746, 0.8993], ["O", 0.8337, 0.9411, 0.77], ["O", 0.33, 0.6816, 0.9655]]}, "structure_after_r2scan": {"lattice_angstrom": [[9.228, 5.328, 0.0], [-9.228, 5.328, 0.0], [0.0, 0.0, 46.934]], "sites_fractional": [["Si", 0.9933, 0.4928, 0.583], ["Si", 0.166, 0.8292, 0.5834], ["Si", 0.9984, 0.9944, 0.5842], ["Si", 0.1656, 0.3339, 0.5852], ["Si", 0.3293, 0.6614, 0.584], ["Si", 0.3297, 0.1606, 0.5849], ["Si", 0.498, 0.499, 0.5852], ["Si", 0.6674, 0.8335, 0.5831], ["Si", 0.5024, 0.9983, 0.5842], ["Si", 0.6651, 0.334, 0.5847], ["Si", 0.8353, 0.6634, 0.5827], ["Si", 0.8348, 0.1683, 0.5826], ["C", 0.1632, 0.6615, 0.5708], ["C", 0.3341, 0.9967, 0.5709], ["C", 0.1641, 0.1652, 0.5719], ["C", 0.3322, 0.4974, 0.5709], ["C", 0.4981, 0.8291, 0.5709], ["C", 0.4967, 0.331, 0.572], ["C", 0.6669, 0.6652, 0.5714], ["C", 0.834, 0.9996, 0.5705], ["C", 0.6666, 0.1674, 0.5707], ["C", 0.8312, 0.4974, 0.5697], ["C", 0.0006, 0.8311, 0.57], ["C", 0.0011, 0.3321, 0.57], ["Si", 0.166, 0.6657, 0.5303], ["Si", 0.3337, 0.9995, 0.5306], ["Si", 0.166, 0.1667, 0.5309], ["Si", 0.3329, 0.4991, 0.5305], ["Si", 0.4994, 0.8323, 0.5304], ["Si", 0.4991, 0.3327, 0.531], ["Si", 0.6664, 0.6662, 0.5305], ["Si", 0.8338, 0.0, 0.5302], ["Si", 0.6664, 0.1671, 0.5304], ["Si", 0.8329, 0.4995, 0.5299], ["Si", 0.0002, 0.833, 0.53], ["Si", 0.0006, 0.3332, 0.53], ["C", 0.1667, 0.5, 0.5169], ["C", 0.3333, 0.8333, 0.5169], ["C", 0.1667, 1.0, 0.5169], ["C", 0.3333, 0.3333, 0.5169], ["C", 0.5, 0.6667, 0.5169], ["C", 0.5, 0.1667, 0.5169], ["C", 0.6667, 0.5, 0.5169], ["C", 0.8333, 0.8333, 0.5169], ["C", 0.6667, 1.0, 0.5169], ["C", 0.8333, 0.3333, 0.5169], ["C", 0.0, 0.6667, 0.5169], ["C", 0.0, 0.1667, 0.5169], ["Si", 0.1667, 0.5, 0.4766], ["Si", 0.3333, 0.8333, 0.4766], ["Si", 0.1667, 1.0, 0.4766], ["Si", 0.3333, 0.3333, 0.4766], ["Si", 0.5, 0.6667, 0.4766], ["Si", 0.5, 0.1667, 0.4766], ["Si", 0.6667, 0.5, 0.4766], ["Si", 0.8333, 0.8333, 0.4766], ["Si", 0.6667, 1.0, 0.4766], ["Si", 0.8333, 0.3333, 0.4766], ["Si", 0.0, 0.6667, 0.4766], ["Si", 0.0, 0.1667, 0.4766], ["C", 0.1667, 0.6667, 0.4632], ["C", 0.3333, 0.0, 0.4632], ["C", 0.1667, 0.1667, 0.4632], ["C", 0.3333, 0.5, 0.4632], ["C", 0.5, 0.8333, 0.4632], ["C", 0.5, 0.3333, 0.4632], ["C", 0.6667, 0.6667, 0.4632], ["C", 0.8333, 0.0, 0.4632], ["C", 0.6667, 0.1667, 0.4632], ["C", 0.8333, 0.5, 0.4632], ["C", 0.0, 0.8333, 0.4632], ["C", 0.0, 0.3333, 0.4632], ["Si", 0.1667, 0.6667, 0.4229], ["Si", 0.3333, 0.0, 0.4229], ["Si", 0.1667, 0.1667, 0.4229], ["Si", 0.3333, 0.5, 0.4229], ["Si", 0.5, 0.8333, 0.4229], ["Si", 0.5, 0.3333, 0.4229], ["Si", 0.6667, 0.6667, 0.4229], ["Si", 0.8333, 0.0, 0.4229], ["Si", 0.6667, 0.1667, 0.4229], ["Si", 0.8333, 0.5, 0.4229], ["Si", 0.0, 0.8333, 0.4229], ["Si", 0.0, 0.3333, 0.4229], ["C", 1.0, 0.5, 0.4097], ["C", 0.1667, 0.8333, 0.4097], ["C", 0.0, 0.0, 0.4097], ["C", 0.1667, 0.3333, 0.4097], ["C", 0.3333, 0.6667, 0.4097], ["C", 0.3333, 0.1667, 0.4097], ["C", 0.5, 0.5, 0.4097], ["C", 0.6667, 0.8333, 0.4097], ["C", 0.5, 1.0, 0.4097], ["C", 0.6667, 0.3333, 0.4097], ["C", 0.8333, 0.6667, 0.4097], ["C", 0.8333, 0.1667, 0.4097], ["Si", 1.0, 0.5, 0.3693], ["Si", 0.1667, 0.8333, 0.3693], ["Si", 0.0, 0.0, 0.3693], ["Si", 0.1667, 0.3333, 0.3693], ["Si", 0.3333, 0.6667, 0.3693], ["Si", 0.3333, 0.1667, 0.3693], ["Si", 0.5, 0.5, 0.3693], ["Si", 0.6667, 0.8333, 0.3693], ["Si", 0.5, 1.0, 0.3693], ["Si", 0.6667, 0.3333, 0.3693], ["Si", 0.8333, 0.6667, 0.3693], ["Si", 0.8333, 0.1667, 0.3693], ["C", 0.1667, 0.6667, 0.3559], ["C", 0.3333, 0.0, 0.3559], ["C", 0.1667, 0.1667, 0.3559], ["C", 0.3333, 0.5, 0.3559], ["C", 0.5, 0.8333, 0.3559], ["C", 0.5, 0.3333, 0.3559], ["C", 0.6667, 0.6667, 0.3559], ["C", 0.8333, 0.0, 0.3559], ["C", 0.6667, 0.1667, 0.3559], ["C", 0.8333, 0.5, 0.3559], ["C", 0.0, 0.8333, 0.3559], ["C", 0.0, 0.3333, 0.3559], ["H", 0.1667, 0.6667, 0.3331], ["H", 0.3333, 0.0, 0.3331], ["H", 0.1667, 0.1667, 0.3331], ["H", 0.3333, 0.5, 0.3331], ["H", 0.5, 0.8333, 0.3331], ["H", 0.5, 0.3333, 0.3331], ["H", 0.6667, 0.6667, 0.3331], ["H", 0.8333, 0.0, 0.3331], ["H", 0.6667, 0.1667, 0.3331], ["H", 0.8333, 0.5, 0.3331], ["H", 0.0, 0.8333, 0.3331], ["H", 0.0, 0.3333, 0.3331], ["Si", 0.9997, 0.5006, 0.0018], ["Si", 0.166, 0.8329, 0.0004], ["Si", 0.999, 0.0016, 0.9993], ["Si", 0.169, 0.3386, 0.0], ["Si", 0.3329, 0.6685, 0.0002], ["Si", 0.3341, 0.1656, 0.0002], ["Si", 0.505, 0.5048, 0.9986], ["Si", 0.6655, 0.8337, 0.9998], ["Si", 0.4981, 0.9991, 0.0006], ["Si", 0.6643, 0.333, 0.9984], ["Si", 0.834, 0.6694, 0.0003], ["Si", 0.8337, 0.1707, 0.9995], ["C", 0.166, 0.6669, 0.0141], ["C", 0.3322, 0.9988, 0.0139], ["C", 0.1664, 0.1682, 0.012], ["C", 0.3367, 0.5028, 0.0126], ["C", 0.5002, 0.8344, 0.0135], ["C", 0.5001, 0.3355, 0.0126], ["C", 0.6685, 0.6693, 0.0137], ["C", 0.8333, 0.0025, 0.0123], ["C", 0.6659, 0.1675, 0.0127], ["C", 0.8315, 0.5, 0.0128], ["C", 0.0006, 0.8367, 0.0131], ["C", 0.0005, 0.3346, 0.014], ["Si", 0.1667, 0.6667, 0.0539], ["Si", 0.333, 0.9994, 0.0537], ["Si", 0.1664, 0.1667, 0.0531], ["Si", 0.3343, 0.5005, 0.0532], ["Si", 0.5001, 0.8334, 0.0536], ["Si", 0.5003, 0.3341, 0.053], ["Si", 0.6668, 0.6669, 0.0535], ["Si", 0.8332, 0.0003, 0.0531], ["Si", 0.6664, 0.1668, 0.0532], ["Si", 0.8322, 0.4995, 0.0534], ["Si", 0.0, 0.8342, 0.0535], ["Si", 0.0, 0.3334, 0.0538], ["C", 0.1667, 0.5, 0.0669], ["C", 0.3333, 0.8333, 0.0669], ["C", 0.1667, 1.0, 0.0669], ["C", 0.3333, 0.3333, 0.0669], ["C", 0.5, 0.6667, 0.0669], ["C", 0.5, 0.1667, 0.0669], ["C", 0.6667, 0.5, 0.0669], ["C", 0.8333, 0.8333, 0.0669], ["C", 0.6667, 1.0, 0.0669], ["C", 0.8333, 0.3333, 0.0669], ["C", 0.0, 0.6667, 0.0669], ["C", 0.0, 0.1667, 0.0669], ["Si", 0.1667, 0.5, 0.1073], ["Si", 0.3333, 0.8333, 0.1073], ["Si", 0.1667, 1.0, 0.1073], ["Si", 0.3333, 0.3333, 0.1073], ["Si", 0.5, 0.6667, 0.1073], ["Si", 0.5, 0.1667, 0.1073], ["Si", 0.6667, 0.5, 0.1073], ["Si", 0.8333, 0.8333, 0.1073], ["Si", 0.6667, 1.0, 0.1073], ["Si", 0.8333, 0.3333, 0.1073], ["Si", 0.0, 0.6667, 0.1073], ["Si", 0.0, 0.1667, 0.1073], ["C", 0.1667, 0.6667, 0.1207], ["C", 0.3333, 0.0, 0.1207], ["C", 0.1667, 0.1667, 0.1207], ["C", 0.3333, 0.5, 0.1207], ["C", 0.5, 0.8333, 0.1207], ["C", 0.5, 0.3333, 0.1207], ["C", 0.6667, 0.6667, 0.1207], ["C", 0.8333, 0.0, 0.1207], ["C", 0.6667, 0.1667, 0.1207], ["C", 0.8333, 0.5, 0.1207], ["C", 0.0, 0.8333, 0.1207], ["C", 0.0, 0.3333, 0.1207], ["Si", 0.1667, 0.6667, 0.161], ["Si", 0.3333, 0.0, 0.161], ["Si", 0.1667, 0.1667, 0.161], ["Si", 0.3333, 0.5, 0.161], ["Si", 0.5, 0.8333, 0.161], ["Si", 0.5, 0.3333, 0.161], ["Si", 0.6667, 0.6667, 0.161], ["Si", 0.8333, 0.0, 0.161], ["Si", 0.6667, 0.1667, 0.161], ["Si", 0.8333, 0.5, 0.161], ["Si", 0.0, 0.8333, 0.161], ["Si", 0.0, 0.3333, 0.161], ["C", 1.0, 0.5, 0.1742], ["C", 0.1667, 0.8333, 0.1742], ["C", 0.0, 0.0, 0.1742], ["C", 0.1667, 0.3333, 0.1742], ["C", 0.3333, 0.6667, 0.1742], ["C", 0.3333, 0.1667, 0.1742], ["C", 0.5, 0.5, 0.1742], ["C", 0.6667, 0.8333, 0.1742], ["C", 0.5, 1.0, 0.1742], ["C", 0.6667, 0.3333, 0.1742], ["C", 0.8333, 0.6667, 0.1742], ["C", 0.8333, 0.1667, 0.1742], ["Si", 1.0, 0.5, 0.2146], ["Si", 0.1667, 0.8333, 0.2146], ["Si", 0.0, 0.0, 0.2146], ["Si", 0.1667, 0.3333, 0.2146], ["Si", 0.3333, 0.6667, 0.2146], ["Si", 0.3333, 0.1667, 0.2146], ["Si", 0.5, 0.5, 0.2146], ["Si", 0.6667, 0.8333, 0.2146], ["Si", 0.5, 1.0, 0.2146], ["Si", 0.6667, 0.3333, 0.2146], ["Si", 0.8333, 0.6667, 0.2146], ["Si", 0.8333, 0.1667, 0.2146], ["C", 0.1667, 0.6667, 0.228], ["C", 0.3333, 0.0, 0.228], ["C", 0.1667, 0.1667, 0.228], ["C", 0.3333, 0.5, 0.228], ["C", 0.5, 0.8333, 0.228], ["C", 0.5, 0.3333, 0.228], ["C", 0.6667, 0.6667, 0.228], ["C", 0.8333, 0.0, 0.228], ["C", 0.6667, 0.1667, 0.228], ["C", 0.8333, 0.5, 0.228], ["C", 0.0, 0.8333, 0.228], ["C", 0.0, 0.3333, 0.228], ["H", 0.1667, 0.6667, 0.2508], ["H", 0.3333, 0.0, 0.2508], ["H", 0.1667, 0.1667, 0.2508], ["H", 0.3333, 0.5, 0.2508], ["H", 0.5, 0.8333, 0.2508], ["H", 0.5, 0.3333, 0.2508], ["H", 0.6667, 0.6667, 0.2508], ["H", 0.8333, 0.0, 0.2508], ["H", 0.6667, 0.1667, 0.2508], ["H", 0.8333, 0.5, 0.2508], ["H", 0.0, 0.8333, 0.2508], ["H", 0.0, 0.3333, 0.2508], ["Hf", 0.7812, 0.5867, 0.8787], ["O", 0.7565, 0.614, 0.6705], ["O", 0.4596, 0.0648, 0.7187], ["Hf", 0.2675, 0.2947, 0.7041], ["Hf", 0.2454, 0.1045, 0.8832], ["Hf", 0.3617, 0.615, 0.7511], ["O", 0.3112, 0.1383, 0.6189], ["O", 0.9719, 0.4717, 0.618], ["O", 0.8073, 0.6718, 0.8037], ["O", 0.1954, 0.9305, 0.7334], ["O", 0.9988, 0.4985, 0.9661], ["O", 0.0665, 0.0916, 0.8677], ["O", 0.1753, 0.6203, 0.831], ["O", 0.3926, 0.2237, 0.9114], ["O", 0.0701, 0.7854, 0.787], ["O", 0.8443, 0.9006, 0.9172], ["O", 0.2515, 0.4901, 0.8837], ["O", 0.9897, 0.9677, 0.6193], ["O", 0.843, 0.1763, 0.6179], ["O", 0.0161, 0.1615, 0.9217], ["Hf", 0.681, 0.1984, 0.7088], ["Hf", 0.8755, 0.9907, 0.7021], ["O", 0.0326, 0.5558, 0.6655], ["Hf", 0.4982, 0.9842, 0.8661], ["O", 0.4937, 0.0151, 0.9105], ["O", 0.9637, 0.5996, 0.8597], ["Hf", 0.7625, 0.4264, 0.757], ["Hf", 0.0375, 0.3206, 0.7467], ["O", 0.249, 0.163, 0.6746], ["O", 0.6594, 0.8256, 0.965], ["Hf", 0.1745, 0.0036, 0.6484], ["O", 0.4534, 0.4719, 0.6856], ["O", 0.8947, 0.4587, 0.7919], ["Hf", 0.2151, 0.7203, 0.6507], ["O", 0.6844, 0.8491, 0.6187], ["Hf", 0.9931, 0.6236, 0.8164], ["O", 0.4657, 0.6131, 0.7864], ["O", 0.5313, 0.5264, 0.9639], ["O", 0.68, 0.5781, 0.7567], ["O", 0.176, 0.39, 0.6745], ["O", 0.5311, 0.6859, 0.7228], ["P", 0.5658, 0.3132, 0.8555], ["Hf", 0.0078, 0.3283, 0.9408], ["O", 0.942, 0.6358, 0.7429], ["O", 0.6572, 0.2084, 0.7554], ["O", 0.6913, 0.8528, 0.6727], ["O", 0.6955, 0.0059, 0.8698], ["Hf", 0.1563, 0.6073, 0.879], ["O", 0.9788, 0.207, 0.783], ["O", 0.3, 0.9728, 0.8666], ["O", 0.4755, 0.9335, 0.8209], ["O", 0.3408, 0.1526, 0.966], ["O", 0.3837, 0.7001, 0.6698], ["Hf", 0.0294, 0.6611, 0.9391], ["Hf", 0.5643, 0.1303, 0.7937], ["O", 0.7972, 0.7628, 0.862], ["Hf", 0.814, 0.7982, 0.6454], ["O", 0.0155, 0.4808, 0.9115], ["O", 0.1639, 0.3518, 0.6209], ["O", 0.4084, 0.2754, 0.8561], ["Hf", 0.88, 0.7669, 0.764], ["Hf", 0.5113, 0.847, 0.7015], ["O", 0.3804, 0.0453, 0.7704], ["O", 0.6765, 0.3546, 0.6191], ["O", 0.5003, 0.6156, 0.8375], ["Hf", 0.6534, 0.5862, 0.7098], ["O", 0.2416, 0.8874, 0.6704], ["Hf", 0.8575, 0.9678, 0.8654], ["O", 0.591, 0.3497, 0.7895], ["Hf", 0.4613, 0.6104, 0.8802], ["Hf", 0.4908, 0.1726, 0.9395], ["O", 0.7896, 0.3052, 0.6684], ["Hf", 0.3884, 0.7189, 0.8185], ["P", 0.3458, 0.0646, 0.7388], ["O", 0.8412, 0.6598, 0.6183], ["O", 0.0455, 0.1718, 0.719], ["O", 0.1634, 0.3531, 0.9654], ["O", 0.5746, 0.0296, 0.6764], ["O", 0.8394, 0.6746, 0.9652], ["O", 0.8465, 0.1921, 0.9647], ["O", 0.1624, 0.8218, 0.6185], ["O", 0.4915, 0.5121, 0.6202], ["O", 0.9734, 0.9152, 0.6718], ["O", 0.3122, 0.736, 0.7804], ["Hf", 0.9941, 0.3275, 0.6507], ["O", 0.877, 0.659, 0.9147], ["O", 0.1321, 0.5338, 0.7514], ["P", 0.9919, 0.011, 0.9303], ["O", 0.6691, 0.4022, 0.7154], ["O", 0.7117, 0.0164, 0.7189], ["O", 0.6554, 0.345, 0.8827], ["O", 0.49, 0.9956, 0.9651], ["O", 0.3919, 0.7595, 0.866], ["O", 0.2221, 0.7422, 0.9138], ["P", 0.8542, 0.0565, 0.793], ["Hf", 0.1611, 0.7385, 0.7523], ["O", 0.3154, 0.6495, 0.6192], ["O", 0.879, 0.0206, 0.8229], ["O", 0.6533, 0.3214, 0.9633], ["O", 0.7128, 0.0587, 0.7913], ["O", 0.5777, 0.192, 0.8389], ["O", 0.3392, 0.7696, 0.7266], ["O", 0.651, 0.4637, 0.8403], ["O", 0.3399, 0.2032, 0.7343], ["O", 0.2636, 0.4061, 0.7401], ["O", 0.8236, 0.797, 0.7219], ["Hf", 0.4212, 0.8275, 0.9354], ["O", 0.524, 0.7408, 0.9155], ["Hf", 0.3584, 0.5133, 0.6499], ["Hf", 0.6846, 0.0191, 0.644], ["Hf", 0.5958, 0.5369, 0.8031], ["O", 0.8896, 0.1265, 0.6678], ["O", 0.8797, 0.3315, 0.7276], ["O", 0.5235, 0.9951, 0.6185], ["O", 0.1558, 0.8173, 0.9657], ["Hf", 0.8196, 0.484, 0.6478], ["O", 0.9902, 0.9984, 0.9633], ["Hf", 0.6777, 0.6825, 0.939], ["O", 0.1104, 0.9855, 0.9184], ["O", 0.5994, 0.5615, 0.9004], ["O", 0.856, 0.9435, 0.7725], ["O", 0.3322, 0.6808, 0.9657]]}, "definitions": "The barrier for holes is the channel's valence edge less the insulator's, and that for electrons is the insulator's conduction edge less the channel's. By our own rule, the glass's valence edge passes over one filled level for every 20 anions, which in oxides usually puts it 0.2 to 0.7 eV under the highest, and with nitrogen can put it further. Its conduction edge passes over up to as many empty levels that are spread over fewer than ten atoms.", "run_times": ["r²SCAN and HSE06 on the channel's crystal (8 atoms): 8 s on 16 vCPUs (Intel Xeon).", "melt, quench and vibrations of the glass with PET-MAD, 6 runs (110 atoms): 2,249 to 2,726 s each on 4 vCPUs (AMD EPYC).", "r²SCAN relaxation of the glass in the DFT code, 6 runs (110 atoms): 255 to 842 s each on 16 vCPUs (AMD EPYC).", "levels of the glass in the DFT code, once with HSE06 and twice with dielectric-dependent PBE0, 6 runs (110 atoms): 584 to 987 s each on 16 vCPUs (AMD EPYC, Intel Xeon).", "melt and quench of the insulator on the channel with PET-MAD, 10 runs (290 atoms): 772 to 2,811 s each on 16 vCPUs (AMD EPYC, Intel Xeon).", "r²SCAN relaxation of the stack in the DFT code, 10 runs (386 atoms): 265 to 628 s each on 16 vCPUs (AMD EPYC, Intel Xeon)."]}